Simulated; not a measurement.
{"series": "Monolayers with Nb on the site of a cation beside P on the site of an anion", "what_changes": "the host", "about": "These values are gathered from the members' own records, and the series may have further members that aren't given here. A pair of members is compared in the methods that have both. The methods disagree on it if two put it in opposite orders, each by more than any stated margin, and it's otherwise too close to tell if one is within that margin. Signs are counted likewise. A percentage is null where the mean size is within the margin. Agreement between methods doesn't show that they're right.", "quantities": [{"quantity": "the neutral defect's formation energy, with every element from its own phase, in eV", "methods_and_checks": ["Plane-wave DFT, of single defects or pairs in free-standing monolayers, in cells of 72 to 252 sites at Γ, with no spin–orbit coupling. Each charge's lowest shape and spin was searched for, and charged cells are corrected to a lone defect. HSE06, r²SCAN+rVV10 and rev-vdW-DF2 are relaxed on their own lattices. The screened hybrid, whose exact exchange follows the sheet's screening, is a single point on HSE06's structure. X_Y is X on a site of Y, v a vacancy, ad an adatom and i an interstitial. The levels missed their lab check, by about 15% of the gap against 12 that were measured on substrates, and ordered those no better than chance. HSE06's type of doping was right in 24 of 26 cases. No formation energy was checked against a measurement."], "members": [{"member": "Nb_Mo–P_S in MoS₂", "HSE06": 1.79, "r²SCAN+rVV10": 1.72, "rev-vdW-DF2": 1.77}, {"member": "Nb_W–P_S in WS₂", "HSE06": 1.63, "r²SCAN+rVV10": 1.52, "rev-vdW-DF2": 1.59}, {"member": "Nb_W–P_Se in WSe₂", "note": "The defect overlaps its images, so this value depends on the cell's size. In r²SCAN+rVV10 it moves by +0.12 eV from Γ to the zone's boundary.", "HSE06": 0.74, "r²SCAN+rVV10": 0.59, "rev-vdW-DF2": 0.65}, {"member": "Nb_Mo–P_Se in MoSe₂", "HSE06": 1.12, "r²SCAN+rVV10": 1.07, "rev-vdW-DF2": 1.06}, {"member": "Nb_Mo–P_Te in MoTe₂", "HSE06": -0.09, "r²SCAN+rVV10": -0.08, "rev-vdW-DF2": -0.02}, {"member": "Nb_Zr–P_S in ZrS₂", "HSE06": 3.95, "r²SCAN+rVV10": 3.99, "rev-vdW-DF2": 3.67}], "agreement": {"margin": 0.1, "all methods": {"on_each_member's_sign": {"agree": 5, "disagree": 0, "too_close_to_tell": 1}, "on_each_pair's_order": {"agree": 15, "disagree": 0}}, "r²SCAN+rVV10 against HSE06": {"on_each_member's_sign": {"agree": 5, "disagree": 0, "too_close_to_tell": 1}, "on_each_pair's_order": {"agree": 15, "disagree": 0}, "mean_difference": -0.055, "mean_absolute_difference_as_percent_of_the_mean_size": 4.6, "mean_absolute_difference_in_changes_between_members_as_percent_of_their_mean_size": 5.6}, "rev-vdW-DF2 against HSE06": {"on_each_member's_sign": {"agree": 5, "disagree": 0, "too_close_to_tell": 1}, "on_each_pair's_order": {"agree": 15, "disagree": 0}, "mean_difference": -0.07, "mean_absolute_difference_as_percent_of_the_mean_size": 6.0, "mean_absolute_difference_in_changes_between_members_as_percent_of_their_mean_size": 8.3}}}, {"quantity": "the (+1/0) level, in eV above the middle of each method's own gap", "methods_and_checks": ["Plane-wave DFT, of single defects or pairs in free-standing monolayers, in cells of 72 to 252 sites at Γ, with no spin–orbit coupling. Each charge's lowest shape and spin was searched for, and charged cells are corrected to a lone defect. HSE06, r²SCAN+rVV10 and rev-vdW-DF2 are relaxed on their own lattices. The screened hybrid, whose exact exchange follows the sheet's screening, is a single point on HSE06's structure. X_Y is X on a site of Y, v a vacancy, ad an adatom and i an interstitial. The levels missed their lab check, by about 15% of the gap against 12 that were measured on substrates, and ordered those no better than chance. HSE06's type of doping was right in 24 of 26 cases. No formation energy was checked against a measurement."], "members": [{"member": "Nb_Mo–P_S in MoS₂", "note": "HSE06's gap is 2.22 eV.", "HSE06": -1.27, "screened hybrid": -1.23}, {"member": "Nb_W–P_S in WS₂", "note": "HSE06's gap is 2.36 eV. The defect overlaps its images, so this value depends on the cell's size.", "HSE06": -1.4, "screened hybrid": -1.35}, {"member": "Nb_W–P_Se in WSe₂", "note": "No such level was found in or near the gap."}, {"member": "Nb_Mo–P_Se in MoSe₂", "note": "HSE06's gap is 1.98 eV.", "HSE06": -1.15, "screened hybrid": -1.11}, {"member": "Nb_Mo–P_Te in MoTe₂", "note": "HSE06's gap is 1.57 eV.", "HSE06": -0.9, "screened hybrid": -0.83, "r²SCAN+rVV10": -0.78}, {"member": "Nb_Zr–P_S in ZrS₂", "note": "HSE06's gap is 2.05 eV. In HSE06 and the screened hybrid the perfect sheet's own level for trapped holes is deeper than this one or within 0.2 eV of it, so in this step the defect holds them little better, if at all. At the charge +1 the carrier is lower when spread over the cell in r²SCAN+rVV10, where a higher state that holds it is counted. In HSE06 the charge +1 is never the lowest (negative U).", "HSE06": -0.98, "screened hybrid": -1.17, "r²SCAN+rVV10": -1.23, "rev-vdW-DF2": -1.17}], "agreement": {"margin": 0.1, "all methods": {"on_each_member's_sign": {"agree": 5, "disagree": 0}, "on_each_pair's_order": {"agree": 7, "disagree": 0, "too_close_to_tell": 3}}, "screened hybrid against HSE06": {"on_each_member's_sign": {"agree": 5, "disagree": 0}, "on_each_pair's_order": {"agree": 7, "disagree": 0, "too_close_to_tell": 3}, "mean_difference": 0.002, "mean_absolute_difference_as_percent_of_the_mean_size": 6.8, "mean_absolute_difference_in_changes_between_members_as_percent_of_their_mean_size": 41.1}, "r²SCAN+rVV10 against HSE06": {"on_each_member's_sign": {"agree": 2, "disagree": 0}, "on_each_pair's_order": {"agree": 0, "disagree": 0, "too_close_to_tell": 1}, "mean_difference": -0.065, "mean_absolute_difference_as_percent_of_the_mean_size": 19.7, "mean_absolute_difference_in_changes_between_members_as_percent_of_their_mean_size": null}}}, {"quantity": "the (0/-1) level, in eV above the middle of each method's own gap", "methods_and_checks": ["Plane-wave DFT, of single defects or pairs in free-standing monolayers, in cells of 72 to 252 sites at Γ, with no spin–orbit coupling. Each charge's lowest shape and spin was searched for, and charged cells are corrected to a lone defect. HSE06, r²SCAN+rVV10 and rev-vdW-DF2 are relaxed on their own lattices. The screened hybrid, whose exact exchange follows the sheet's screening, is a single point on HSE06's structure. X_Y is X on a site of Y, v a vacancy, ad an adatom and i an interstitial. The levels missed their lab check, by about 15% of the gap against 12 that were measured on substrates, and ordered those no better than chance. HSE06's type of doping was right in 24 of 26 cases. No formation energy was checked against a measurement."], "members": [{"member": "Nb_Mo–P_S in MoS₂", "note": "HSE06's gap is 2.22 eV.", "HSE06": -0.39, "screened hybrid": -0.36, "r²SCAN+rVV10": -0.28, "rev-vdW-DF2": -0.27}, {"member": "Nb_W–P_S in WS₂", "note": "HSE06's gap is 2.36 eV.", "HSE06": -0.52, "screened hybrid": -0.48, "r²SCAN+rVV10": -0.39, "rev-vdW-DF2": -0.37}, {"member": "Nb_W–P_Se in WSe₂", "note": "HSE06's gap is 2.08 eV. The defect overlaps its images, so this value depends on the cell's size. In r²SCAN+rVV10 it moves by -0.12 eV from Γ to the zone's boundary. In r²SCAN+rVV10 with spin–orbit coupling a carrier spreads over the cell, unlike in HSE06.", "HSE06": -0.49, "screened hybrid": -0.44, "r²SCAN+rVV10": -0.37, "rev-vdW-DF2": -0.34}, {"member": "Nb_Mo–P_Se in MoSe₂", "note": "HSE06's gap is 1.98 eV.", "HSE06": -0.38, "screened hybrid": -0.34, "r²SCAN+rVV10": -0.28, "rev-vdW-DF2": -0.26}, {"member": "Nb_Mo–P_Te in MoTe₂", "note": "HSE06's gap is 1.57 eV.", "HSE06": -0.05, "screened hybrid": -0.08, "r²SCAN+rVV10": -0.04, "rev-vdW-DF2": -0.01}, {"member": "Nb_Zr–P_S in ZrS₂", "note": "HSE06's gap is 2.05 eV.", "HSE06": 0.81, "screened hybrid": 0.78, "r²SCAN+rVV10": 0.76, "rev-vdW-DF2": 0.65}], "agreement": {"margin": 0.1, "all methods": {"on_each_member's_sign": {"agree": 5, "disagree": 0, "too_close_to_tell": 1}, "on_each_pair's_order": {"agree": 10, "disagree": 0, "too_close_to_tell": 5}}, "screened hybrid against HSE06": {"on_each_member's_sign": {"agree": 5, "disagree": 0, "too_close_to_tell": 1}, "on_each_pair's_order": {"agree": 11, "disagree": 0, "too_close_to_tell": 4}, "mean_difference": 0.0167, "mean_absolute_difference_as_percent_of_the_mean_size": 8.3, "mean_absolute_difference_in_changes_between_members_as_percent_of_their_mean_size": 7.8}, "r²SCAN+rVV10 against HSE06": {"on_each_member's_sign": {"agree": 5, "disagree": 0, "too_close_to_tell": 1}, "on_each_pair's_order": {"agree": 11, "disagree": 0, "too_close_to_tell": 4}, "mean_difference": 0.07, "mean_absolute_difference_as_percent_of_the_mean_size": 19.7, "mean_absolute_difference_in_changes_between_members_as_percent_of_their_mean_size": 15.5}, "rev-vdW-DF2 against HSE06": {"on_each_member's_sign": {"agree": 5, "disagree": 0, "too_close_to_tell": 1}, "on_each_pair's_order": {"agree": 10, "disagree": 0, "too_close_to_tell": 5}, "mean_difference": 0.07, "mean_absolute_difference_as_percent_of_the_mean_size": 28.0, "mean_absolute_difference_in_changes_between_members_as_percent_of_their_mean_size": 23.6}}}]}